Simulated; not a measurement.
{"fragment": "cyclo[CH2CH2CHCHCH]", "formula": "C5H7", "face": "Ir(211)", "about": "Part of a network of reactions for the thermal atomic layer deposition of Ir on itself. The slab was cut from the crystal at rev-vdW-DF2's lattice (a = 3.859 Å), and is 8.5 Å thick, with its lowest 50% of atoms held. It has (111) terraces three atoms wide, between (100) steps. In rev-vdW-DF2's tests of this slab with Cl, CO and an adatom, a finer k-mesh than the energies' moved an energy of adsorption by up to 0.008 eV (0.4%), a wider cell (where the site was the same) by 0.009 eV (0.5%), and more held layers by 0.02 eV (1.2%), where the percentages are of those energies' mean size.", "method": "Plane-wave PAW DFT. rev-vdW-DF2 made the structures and vibrations, from starts that learned potentials proposed, and r²SCAN+rVV10, optB88-vdW and RPBE are single points on those structures. optB88-vdW is close kin to rev-vdW-DF2, so their agreement shows little, and RPBE has no dispersion, so it binds large fragments too weakly. A star marks what is adsorbed. Each fragment is alone in its cell on a clean face, where a film that grows is crowded and rough. Energies are electronic, with no zero-point energy unless they say so. The slab is Ir72, with its lowest 36 atoms held, in a cell of 1.09 nm² by 25 Å, with a dipole correction. Its k-mesh is 2×2 shifted for structures and 3×3 shifted for energies, which are extrapolated from a Gaussian smearing of 0.2 eV. Each energy had a search for lower electronic states. rev-vdW-DF2's also tested for a magnet, and the other methods have spin only where it found one. Free molecules and solids were relaxed in rev-vdW-DF2 too, in cells and meshes of their own, and each method has one cutoff for them and the slab. Atoms count as bonded within 1.22 times the sum of their covalent radii plus 0.1 Å, and hollows of different stacking aren't told apart. Wavenumbers are with the slab held still, so by the reduced mass the stretch of a bond to one of its atoms is too low, by up to about half where that atom is much the lighter.", "search": "The learned potential PET-MAD relaxed 112 starts, which were made by docking it at random sites. It then tried 96 changes to the lowest. Another learned potential relaxed 144 more starts. DFT relaxed 4 of the proposed structures.", "known_errors": ["Against 9 binding energies of H, O and small molecules on Ru, Rh and Ir, derived from measurements, the mean absolute error was 0.33 eV (29% of the mean size) in rev-vdW-DF2, 0.49 (43%) in r²SCAN+rVV10, 0.33 (29%) in optB88-vdW and 0.29 (25%) in RPBE. In rev-vdW-DF2, all of them were too strong. RPBE's error is mostly that of NH₃ and two alkanes, which it binds too weakly or not at all. In rev-vdW-DF2, 7 differences between them of over 0.2 eV (0.61 on average) were 25% off, and 100% had the right sign. So rev-vdW-DF2 missed our pass mark (0.2 eV and 25%, with differences under 50% off and 85% right in sign). Trends between faces are barely tested. No measured case had a halogen, a precursor or a large ligand, or was on Mo or a compound.", "A random 75 early fragments were searched again, about three times as hard and from another seed. In rev-vdW-DF2 that found a state over 0.1 eV lower (3% of a mean formation energy) in 6 of them, by at most 0.8 eV. The larger ones among them had had about 50 to 65 starts on PET-MAD, where later ones have 112."], "first_starts_that_became_something_else_on_PET-MAD": {"cyclo[CCH2CH2CHCH]* + H*": 4, "cyclo[CCHCH2CH2CH]* + H*": 4, "[CH]1[CH]2[CH2][CH2][CH]12*": 1, "cyclo[CCCH2CH2CH]* + 2 H*": 1}, "formation_energy_eV": {"reaction": "5 CH4(g) → cyclo[CH2CH2CHCHCH]* + 6.5 H2(g)", "rev-vdW-DF2": 2.7, "r²SCAN+rVV10": 3.0, "optB88-vdW": 2.76, "RPBE": 4.44, "range": "1.74 eV, 54% of their mean size (0.30 eV without RPBE)", "signs": "agree"}, "in_rev-vdW-DF2": {"bonded": "C to 2 Ir; C to 1 Ir (×2)", "bonds_to_the_slab_Å": {"C1–Ir(s)": [2.41, 2.45], "C3–Ir(s)": [2.12], "C11–Ir(s)": [2.12]}, "own_bonds_Å": {"C1–C3": 1.46, "C3–C5": 1.53, "C5–C8": 1.55, "C1–C11": 1.46, "C8–C11": 1.53}, "bader_charge_e": -0.04, "bader_charges_e": {"C1": -0.12, "C3": -0.1, "C5": 0.03, "C8": 0.04, "C11": -0.1}, "work_function_eV": {"clean": 5.53, "with_it": 4.68}, "d_band_centre_of_the_bonded_atoms_when_clean_eV": -1.9, "largest_move_of_a_slab_atom_Å": 0.07, "wavenumbers_cm-1": "63 78 84 170 218 300 417 516 694 720 759 830 847 879 901 929 947 984 1045 1048 1130 1193 1202 1236 1251 1309 1313 1413 1426 2928 2935 2958 2972 3026 3033 3098", "poses_and_their_eV_above_it_on_the_structures_mesh": [["C to 2 Ir; C to 1 Ir (×2)", 0.0], ["C to 1 Ir (×3)", 0.01], ["C to 1 Ir (×4); H to 1 Ir", 0.13]], "structure_Å": "C1 0.00 0.00 2.05; H2 -0.69 -0.79 2.34; C3 -0.36 1.41 2.06; H4 -1.27 1.70 2.61; C5 0.91 2.22 2.32; H6 1.07 3.01 1.56; H7 0.81 2.74 3.29; C8 2.08 1.20 2.36; H9 2.53 1.17 3.36; H10 2.88 1.45 1.66; C11 1.45 -0.17 2.07; H12 1.85 -1.03 2.62; Ir(s) 1.20 -0.77 0.06; Ir(s) -0.94 0.99 0.07"}, "run_times": ["a search for a fragment's poses with the learned potential PET-MAD (84 atoms): 735 s on 16 vCPUs (Intel Xeon).", "relaxations with a learned potential, and not DFT (84 atoms): 18 s on one shared H100.", "rev-vdW-DF2 relaxation of a slab, 5 runs (72 to 84 atoms): 37 to 597 s each on 16 vCPUs (AMD EPYC, Intel Xeon).", "rev-vdW-DF2 single point on a slab, with a search for lower electronic states, 4 runs (72 to 84 atoms): 23 to 404 s each on 16 vCPUs (AMD EPYC).", "r²SCAN+rVV10 single point on a slab, with a search for lower electronic states, 2 runs (72 to 84 atoms): 120 to 273 s each on 16 vCPUs (AMD EPYC, Intel Xeon).", "optB88-vdW single point on a slab, with a search for lower electronic states, 2 runs (72 to 84 atoms): 48 to 71 s each on 16 vCPUs (AMD EPYC).", "RPBE single point on a slab, with a search for lower electronic states, 2 runs (72 to 84 atoms): 37 to 133 s each on 16 vCPUs (AMD EPYC, Intel Xeon).", "rev-vdW-DF2 force constants of an adsorbate by finite differences in the DFT code, 2 runs (84 atoms): 625 to 776 s each on 16 vCPUs (AMD EPYC)."]}